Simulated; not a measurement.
{"formula": "Ag8GeTe6", "space_group": "Pmn2_1", "property": "orbital make-up of the electronic states", "method": {"name": "r²SCAN+rVV10, with Löwdin's projections of the states", "program": "our DFT code", "known_error": "In our tests on 61 crystals, our DFT code and VASP agreed within 0.05 eV on a centre and 1 point on a share nine times in ten, but another choice of orbitals often changes a share by 10 to 60% of itself, and typically moves a centre by 0.1 eV, or by 0.3 for an early metal's d and 0.7 for a metal's p."}, "notes": ["Our DFT code projects the states on free atoms' orbitals, made orthogonal by Löwdin's method, and our own script averages over energy, so counts and shares are approximate.", "A shell's centre is the mean energy of the middle 80% of its filled states, over all its element's atoms, and its marks are the means around their 10% and 90% points. Its count includes its share of the bonds, so a formally empty shell has one too.", "Energies are from the valence-band top, and states are counted down to −12 eV, or −17 for Ge 4s, Ge 4p, Te 5s and Te 5p. A shell may have gaps between its marks, so its centre is a mean and needn't be a level. Weight in a distant band can pull a mark far out, and the centre too.", "The shares of the highest filled and the lowest empty state are means over any states that are degenerate with them. Those within 0.3 eV can differ, since a flatter band nearby can outweigh that state.", "The rest of the states lies in shells that aren't named, such as most elements' outer s, or in no orbital, as between the atoms. Most metals' empty p shells aren't projected on, so their neighbours' counts and shares take in part of that weight.", "These states are calculated without spin–orbit coupling, which would split Te 5p.", "The remaining notes are on the crystal's structure and ground state.", "r²SCAN+rVV10 puts Cu's and Ag's filled d levels too high, so such a compound's gap is typically 0.6 to 1.1 eV too narrow, and can close."], "caution": "The crystal's structure or ground state is in some doubt; see the notes after the results.", "structure": {"cell": {"a": 8.209, "b": 8.132, "c": 11.65}, "sites": [["Ag", "2a", 0, 0.0885, 0], ["Ag", "2a", 0, 0.2223, 0.4174], ["Ag", "4b", 0.1862, 0.0159, 0.2114], ["Ag", "4b", 0.1793, 0.6533, 0.1276], ["Ag", "4b", 0.2139, 0.6018, 0.8013], ["Ge", "2a", 0, 0.7461, 0.4745], ["Te", "2a", 0, 0.0028, 0.5997], ["Te", "2a", 0, 0.3051, 0.1864], ["Te", "2a", 0, 0.4847, 0.5959], ["Te", "2a", 0, 0.7637, 0.9449], ["Te", "4b", 0.2394, 0.251, 0.854]], "relaxed_in": "r²SCAN+rVV10", "starting_structure": "a calculated one from the Alexandria database"}, "values": {"filled_shells": {"Ag 4d": {"electrons_per_atom": 9.9, "centre_eV": -4.1, "lower_mark_eV": -5.1, "upper_mark_eV": -2.9}, "Ge 4s": {"electrons_per_atom": 1.4, "centre_eV": -9.79, "lower_mark_eV": -12.9, "upper_mark_eV": -6.3}, "Ge 4p": {"electrons_per_atom": 2.5, "centre_eV": null, "lower_mark_eV": null, "upper_mark_eV": -2.0}, "Te 5s": {"electrons_per_atom": 1.8, "centre_eV": -11.35, "lower_mark_eV": -12.4, "upper_mark_eV": -6.4}, "Te 5p": {"electrons_per_atom": 4.6, "centre_eV": -2.84, "lower_mark_eV": -5.5, "upper_mark_eV": -0.6}}, "shares_within_0.3_eV_of_the_valence_band_top_percent": {"Te 5p": 74, "Ag 4d": 21, "Te 5s": 1, "the rest": 4}, "shares_within_0.3_eV_of_the_conduction_band_bottom_percent": {"Te 5p": 54, "Ge 4s": 23, "Ag 4d": 8, "Te 5s": 3, "Ge 4p": 3, "the rest": 9}, "shares_of_the_highest_filled_state_percent": {"Te 5p": 75, "Ag 4d": 20, "Te 5s": 1, "the rest": 4}, "shares_of_the_lowest_empty_state_percent": {"Te 5p": 59, "Ge 4s": 23, "Ag 4d": 10, "Te 5s": 3, "the rest": 5}}, "ground_state": {"method": "r²SCAN+rVV10", "program": "our DFT code", "energy_above_hull_meV_per_atom": 7, "magnetic_order": "none"}, "notes_on_the_results": {"notes": ["Part of Ge 4p lies far down, among the s bands, which pull its lower mark down to −11.5 eV, and can pull its centre too, which comes out at −5.10 eV, so neither is given as a value.", "The remaining notes are on the crystal's structure and ground state.", "The crystal's relaxation moved far from the starting structure.", "The crystal lies 7 meV per atom above another structure of this formula, one built by analogy with a form of Ag₈GeS₆, in space group Pna2_1.", "The ground state's band edges weren't searched for again with spin–orbit coupling, so its gap with that may be too wide."]}, "run_times": {"this_property": ["Our DFT code, r²SCAN+rVV10 single point with density of states (30 atoms, 48 k-points, 245-point k-mesh for the density of states): 3.3 min on 16 vCPUs (AMD EPYC)."]}}